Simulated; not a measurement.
{"formula": "Cs3BaGe2Br9", "space_group": "P-3m1", "property": "Bader charges", "method": {"name": "r²SCAN+rVV10, with Bader's analysis of the density", "program": "our DFT code", "known_error": "In our tests on over 100 crystals, our DFT code's and VASP's mean charges of an element differed by 0.01 e in the median, and by about 0.3 e at most, in perchlorates, where our DFT code's match a calculation with all the electrons."}, "notes": ["Sites are numbered by element in the order of the structure's list, and are given only where an element's atoms differ by 0.05 e or more.", "A Bader charge is not an oxidation state: in a salt it's usually smaller, and in an alloy it also counts how the atoms share the space.", "Our own script averages the atoms' charges, and gives any maximum of the density on a bond between two like atoms of a non-metal or metalloid to those atoms.", "The remaining notes are on the crystal's structure and ground state.", "The gap of a halide in r²SCAN+rVV10 is typically 25 to 35% too narrow, by our tests."], "values": {"mean_charges_e": {"Cs": 0.88, "Ba": 1.51, "Ge": 1.02, "Br": -0.69}, "charges_of_unlike_sites_e": {"Br1": -0.65, "Br2": -0.71}, "mean_basin_volumes_Å3": {"Cs": 42.8, "Ba": 26.8, "Ge": 16.9, "Br": 41.4}}, "structure": {"cell": {"a": 8.02, "c": 10.193}, "sites": [["Cs", "1a", 0, 0, 0], ["Cs", "2d", "1/3", "2/3", 0.2978], ["Ba", "1b", 0, 0, 0.5], ["Ge", "2d", "1/3", "2/3", 0.847], ["Br", "3e", 0.5, 0, 0], ["Br", "6i", 0.1748, 0.8252, 0.689]], "relaxed_in": "r²SCAN+rVV10", "starting_structure": "a calculated one from the Alexandria database"}, "ground_state": {"method": "r²SCAN+rVV10", "program": "our DFT code", "energy_above_hull_meV_per_atom": 64, "magnetic_order": "none"}, "run_times": {"this_property": ["Our DFT code, r²SCAN+rVV10 single point with Bader charges (15 atoms, 100 k-points): 9 s on 16 vCPUs (AMD EPYC)."]}}